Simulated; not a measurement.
{"formula": "Hf2CuAg", "space_group": "P4mm", "property": "relaxed structure and formation energy", "method": {"name": "r²SCAN", "program": "dft", "known_error": "On alloys and other crystals with few anions or none in our tests, it missed measured formation enthalpies by 0.05 eV per atom and volumes by 1.5% on average. Its competing phases and elements may have used any of our builds. Put on one zero, their energies agreed within 0.13 meV per atom in nine of ten, but about one magnetic run in fifty ended in another state."}, "notes": ["A learned potential took the relaxation's first steps, and DFT finished it. No distortion of lower symmetry was looked for, except any that an order of spins or orbitals brings, so the crystal may be unstable against one.", "The values with spin–orbit coupling rest on a further run, with no atom moved. All the others leave it out.", "The hull is built from a list of measured and predicted phases of these elements, in the same method. Most of those were relaxed by a learned potential and then loosely by DFT, which in a few left the potential's cell as it was.", "In our tests the cohesive energies of 22 transition metals missed by 0.4 eV per atom on average, and a compound carries its elements' errors in proportion.", "The states at the Fermi level are averaged over about 0.1 eV.", "A label such as Hf1 counts that element's sites, in the structure's order.", "The formation energy is relative to hcp Hf, fcc Cu and fcc Ag.", "Our list of phases has no other structure of this formula, so none was compared."], "values": {"formation_energy_eV_per_atom": -0.114, "energy_above_hull_meV_per_atom": 30, "cohesive_energy_eV_per_atom": 4.99, "band_gap_eV": 0.0, "states_at_fermi_level_per_eV_per_atom": 0.53, "unenhanced_sommerfeld_coefficient_mJ_per_K2_per_mol_of_atoms": 1.25, "density_g_per_cm3": 12.18, "volume_Å3_per_atom": 18.01, "magnetic_order": "none", "formation_energy_with_spin_orbit_eV_per_atom": -0.116, "band_gap_with_spin_orbit_eV": 0.0, "states_at_fermi_level_with_spin_orbit_per_eV_per_atom": 0.54, "dimensions_of_bonding": 3, "is_polar": true, "nearest_neighbours_Å": {"Cu–Ag": 2.74, "Hf–Cu": 2.78, "Hf–Ag": 2.87}, "neighbours": {"Hf1": "4 Ag at 2.89 Å, 8 Hf (4 at 3.04 and 4 at 3.34 Å) and 2 Cu at 3.07 and 3.40 Å", "Hf2": "4 Cu at 2.78 Å, 1 Ag at 2.87 Å and 8 Hf (4 at 3.04 and 4 at 3.34 Å)", "Cu": "4 Ag at 2.74 Å, 6 Hf (4 at 2.78, 1 at 3.07 and 1 at 3.40 Å) and 4 Cu at 3.34 Å", "Ag": "4 Cu at 2.74 Å and 5 Hf (1 at 2.87 and 4 at 2.89 Å)"}, "shortest_distances_of_other_pairs_Å": {"Ag–Ag": 3.34}, "lowest_mixture_of_other_formulas": [{"formula": "HfAg", "space_group": "P4/nmm", "share_of_atoms": 0.5, "formation_energy_eV_per_atom": -0.11, "structure_is_from": "the Materials Project"}, {"formula": "Hf7Cu10", "space_group": "Cmce", "share_of_atoms": 0.327, "formation_energy_eV_per_atom": -0.19, "structure_is_from": "the Materials Project"}, {"formula": "Hf2Cu", "space_group": "I4/mmm", "share_of_atoms": 0.173, "formation_energy_eV_per_atom": -0.153, "structure_is_from": "the Materials Project"}], "energy_above_that_mixture_meV_per_atom": 30}, "structure": {"cell": {"a": 3.337, "c": 6.472}, "sites": [["Hf", "1a", 0, 0, 0], ["Hf", "1b", 0.5, 0.5, 0.297], ["Cu", "1a", 0, 0, 0.525], ["Ag", "1b", 0.5, 0.5, 0.7411]], "relaxed_in": "r²SCAN", "before_relaxation": {"source": "a calculated one from the Open Quantum Materials Database", "space_group": "P4mm", "cell": {"a": 3.354, "c": 6.523}, "sites": [["Hf", "1a", 0, 0, 0], ["Hf", "1b", 0.5, 0.5, 0.2937], ["Cu", "1a", 0, 0, 0.5208], ["Ag", "1b", 0.5, 0.5, 0.7407]]}}, "notes_on_the_results": {"notes": ["No lower state came from starting with parallel spins."]}, "run_times": {"relaxation_and_ground_state": ["The learned potential PET-MAD, first guess at the structure, which DFT may not use (4 atoms): 16 s on 4 vCPUs (AMD EPYC).", "r²SCAN single point, 4 runs (4 atoms): from 10 s (432 k-points, light settings) to 16 s (432 k-points, spin-polarised, light settings) on 4 vCPUs (Intel Xeon), summing to 54 s.", "r²SCAN relaxation (4 atoms, 512 k-points, 4 steps): 17 s on 4 vCPUs (Intel Xeon).", "r²SCAN relaxation (4 atoms, 2,744 k-points, 6 steps): 22 s on 16 vCPUs (Intel Xeon).", "r²SCAN single point with band energies (4 atoms, 576 k-points, bands at 269 k-points): 30 s on 4 vCPUs (Intel Xeon).", "r²SCAN single point with density of states (4 atoms, 2,000 k-points): 42 s on 4 vCPUs (Intel Xeon).", "r²SCAN+SOC single point with density of states (4 atoms, 2,000 k-points): 17 s on 16 vCPUs (AMD EPYC).", "Together these used 21 vCPU-minutes."]}}